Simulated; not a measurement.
{"step": "Ir(hfac)(CO)2* + O* → Ir(CF3C(O)CC(CF3)O)(CO)2* + OH*", "abbreviations": {"hfac": "hexafluoroacetylacetonate, C5HO2F6"}, "face": "Ir(100)", "about": "Part of a network of reactions for the thermal atomic layer deposition of Ir on itself. The slab was cut from the crystal at rev-vdW-DF2's lattice (a = 3.859 Å), and is 7.7 Å thick, with its lowest 60% of atoms held. In rev-vdW-DF2 its surface energy is 22% above that of the lowest face that was tried, (111). In rev-vdW-DF2's tests of this slab with Cl, CO and an adatom, a finer k-mesh than the energies' moved an energy of adsorption by up to 0.009 eV (0.5%), a wider cell (where the site was the same) by 0.02 eV (0.9%), and more held layers by 0.06 eV (3.3%), where the percentages are of those energies' mean size. This face is as it was cut. A real clean Ir(100) takes on a denser, nearly hexagonal top layer, which many adsorbates undo, and which wasn't calculated.", "method": "Plane-wave PAW DFT in our DFT code. rev-vdW-DF2 made the structures and vibrations, from starts that learned potentials proposed, and r²SCAN+rVV10, optB88-vdW and RPBE are single points on those structures. optB88-vdW is close kin to rev-vdW-DF2, so their agreement shows little, and RPBE has no dispersion, so it binds large fragments too weakly. A star marks what is adsorbed. Each fragment is alone in its cell on a clean face, where a film that grows is crowded and rough. Energies are electronic, with no zero-point energy unless they say so. The slab is Ir125, with its lowest 75 atoms held, in a cell of 1.86 nm² by 25 Å, with a dipole correction. Its k-mesh is 2×2 shifted for structures and 3×3 shifted for energies, which are extrapolated from a Gaussian smearing of 0.2 eV. Each energy had a search for lower electronic states. rev-vdW-DF2's also tested for a magnet, and the other methods have spin only where it found one. Wavenumbers are with the slab held still, so by the reduced mass the stretch of a bond to one of its atoms is too low, by up to about half where that atom is much the lighter. Reactants and products are each at their lowest found, and apart, from runs that aren't among those timed here. For a metal complex that any cycle doses, a whole silane, H2, O2, O3 and N2O, that is only among the forms in which it lands from the gas. Atoms count as bonded within 1.22 times the sum of their covalent radii plus 0.1 Å, and hollows of different stacking aren't told apart.", "search": "The learned potential PET-MAD began 18 scans and 40 guesses with the bonds half made, and refined the lowest, which it also tried at 24 other places. Another learned potential climbed from 32 copies of the lowest tops. DFT tried 1 of the lowest paths, and a lower one may exist. Moves between sites and conformers are taken to be faster than the step. One calculator jumped between all these structures, which is the likely cause of any warning on its trajectory's energy.", "known_errors": ["Against 15 barriers of small molecules on Ru, Rh, Ir and NiAl, derived from measurements (three are those of functionals that match molecular beams, one of them RPBE), the mean absolute error was 0.41 eV (46% of the mean size) in rev-vdW-DF2, 0.50 (55%) in r²SCAN+rVV10, 0.35 (39%) in optB88-vdW and 0.16 (18%) in RPBE. On average rev-vdW-DF2 put the 7 from the gas 0.56 eV (77%) too low, the 5 splittings on the surface 0.29 eV (31%) too low and the 3 recombinations 0.28 eV (22%) too high. In rev-vdW-DF2, 29 differences between them of over 0.2 eV (0.87 on average) were 58% off, and 86% had the right sign. So rev-vdW-DF2 missed our pass mark (0.2 eV and 25%, with differences under 50% off and 85% right in sign). RPBE met it. Trends between faces are barely tested. No measured case had a halogen, a precursor or a large ligand, or was on Mo or a silicide.", "In all 26 whole reactions that were checked against tabulated enthalpies (of metal halides, carbonyls and RuO₄), all four methods put the way from the gaseous precursor to the film too far uphill, by a mean 1.6 to 1.9 eV a molecule (47% to 57% of the mean size). Their spread doesn't show this error, and how it's shared among the steps is unknown.", "A random 162 steps were searched again on PET-MAD alone, about three times as hard and from another seed. In rev-vdW-DF2 its top was over 0.1 eV lower (about 14% of a typical barrier) in 24, and that much higher in 11. Only 10 of the lower ones were converged saddles that lead to the products, and those were at most 0.5 eV lower.", "As a test of the program alone, VASP made r²SCAN+rVV10 single points on the same structures for 1099 steps of smaller fragments without spin. Its barriers differed from our DFT code's by a mean 0.004 eV (0.6% of their mean size), and by at most 0.03."], "outcome": "The top is a saddle that was converged on DFT's forces, with a negative curvature along its mode. DFT relaxations from its two sides gave the structures before and after it. Those could stop at 0.05 eV/Å, so either may be a shelf and no true minimum.", "top_above_the_reactants_eV": {"r²SCAN+rVV10": 1.14, "optB88-vdW": 1.15, "RPBE": 1.24}, "reaction_energy_eV": {"r²SCAN+rVV10": -0.56, "optB88-vdW": -0.37, "RPBE": -0.36, "signs": "agree"}, "rates": {"about": "By transition-state theory, at kT/h over the highest in free energy of the top and the two sides, with no tunnelling, diffusion or count of equivalent paths. Where two fragments meet, a constant is per site, and is to be multiplied by both coverages. The adsorbate's atoms vibrate harmonically on a rigid slab, with imaginary modes and those under 50 cm⁻¹ raised to that, which understates the entropy of what is loosely bound.", "°C": [200, 300, 400], "forward": {"rev-vdW-DF2_zero_point_change_to_the_top_eV": -0.17, "rev-vdW-DF2_prefactor_over_the_top_at_300_°C_per_s": "7.5e+12", "log10_rate_constant_per_s": {"rev-vdW-DF2": [2.9, 4.7, 6.0], "r²SCAN+rVV10": [2.5, 4.3, 5.7], "optB88-vdW": [2.4, 4.2, 5.6], "RPBE": [1.4, 3.4, 4.9], "range": [1.5, 1.3], "range_without_RPBE": [0.5, 0.5, 0.4]}}, "backward": {"rev-vdW-DF2_zero_point_change_to_the_top_eV": -0.16, "rev-vdW-DF2_prefactor_over_the_top_at_300_°C_per_s": "1.5e+13", "log10_rate_constant_per_s": {"rev-vdW-DF2": [-1.6, 1.0, 2.8], "r²SCAN+rVV10": [-3.3, -0.4, 1.7], "optB88-vdW": [-1.3, 1.2, 3.0], "RPBE": [-2.2, 0.5, 2.4], "range": [2.0, 1.6, 1.3], "range_without_RPBE": [2.0, 1.6, 1.3]}}}, "in_rev-vdW-DF2": {"apart": {"Ir(hfac)(CO)2*": "Ir to 4 Ir; C to 1 Ir (×3); O to 1 Ir", "O*": "O to 2 Ir", "Ir(CF3C(O)CC(CF3)O)(CO)2*": "Ir to 4 Ir; O to 1 Ir; C to 1 Ir (×2); O to 2 Ir", "OH*": "O to 2 Ir"}, "along_the_path": {"before": {"eV_against_the_top_on_the_structures_mesh": -1.16, "forming_H9–O20_Å": 2.46, "bonded": "Ir to 4 Ir; C to 1 Ir (×3); O to 1 Ir; O to 2 Ir"}, "top": {"eV_against_the_top_on_the_structures_mesh": 0.0, "parting_C8–H9_Å": 1.52, "forming_H9–O20_Å": 1.2, "bonded": "Ir to 4 Ir; C to 1 Ir (×3); O to 1 Ir; O to 2 Ir"}, "after": {"eV_against_the_top_on_the_structures_mesh": -1.33, "parting_C8–H9_Å": 3.45, "forming_H9–O20_Å": 0.98, "bonded": "Ir to 4 Ir; C to 1 Ir (×2); C to 2 Ir; O to 1 Ir; O to 2 Ir"}}, "at_the_top": {"bonds_to_the_slab_Å": {"Ir1–Ir(s)": [2.67, 2.72, 2.78, 2.87], "C4–Ir(s)": [2.01], "C8–Ir(s)": [2.12], "C10–Ir(s)": [2.1], "O11–Ir(s)": [2.03], "O20–Ir(s)": [2.01, 2.06]}, "own_bonds_Å": {"Ir1–C2": 1.89, "C2–O3": 1.15, "Ir1–C4": 2.03, "C4–O5": 1.18, "Ir1–O6": 2.32, "O6–C7": 1.26, "C7–C8": 1.46, "C8–C10": 1.5, "Ir1–O11": 2.25, "C10–O11": 1.43, "C10–C12": 1.54, "C12–F13": 1.35, "C12–F14": 1.36, "C12–F15": 1.35, "C7–C16": 1.55, "C16–F17": 1.35, "C16–F18": 1.35, "C16–F19": 1.35, "H9–O20": 1.2}, "bader_charge_e": -1.31, "bader_charges_e": {"Ir1": 0.61, "C2": 1.0, "O3": -1.07, "C4": 0.83, "O5": -1.06, "O6": -1.04, "C7": 0.86, "C8": -0.28, "C10": 0.36, "O11": -0.89, "C12": 1.76, "F13": -0.63, "F14": -0.61, "F15": -0.64, "C16": 1.78, "F17": -0.61, "F18": -0.64, "F19": -0.63, "O20": -0.86}, "work_function_eV": {"clean": 5.81, "with_it": 6.12}, "d_band_centre_of_the_bonded_atoms_when_clean_eV": -2.03, "largest_move_of_a_slab_atom_Å": 0.15, "wavenumbers_cm-1": "1390i 36 44 46 51 60 62 64 65 81 83 96 108 117 134 167 205 228 235 253 270 310 350 364 389 402 413 418 430 444 446 461 483 493 503 508 513 531 550 574 608 685 695 744 763 855 891 969 1067 1082 1097 1114 1127 1178 1201 1220 1332 1425 1808 2025", "structure_Å": "Ir1 0.00 0.00 1.98; C2 1.02 0.84 3.34; O3 1.65 1.40 4.12; C4 -1.47 1.38 2.14; O5 -2.10 1.79 3.05; O6 -1.15 -1.67 3.11; C7 -1.22 -2.89 2.80; C8 -0.31 -3.66 1.97; H9 -0.16 -5.17 1.90; C10 1.11 -3.19 1.95; O11 1.38 -1.78 1.95; C12 1.97 -3.73 3.11; F13 3.26 -3.35 3.00; F14 1.50 -3.24 4.28; F15 1.94 -5.08 3.19; C16 -2.39 -3.62 3.52; F17 -2.16 -3.59 4.85; F18 -2.51 -4.91 3.15; F19 -3.57 -3.00 3.28; O20 0.02 -6.29 1.53; Ir(s) -1.32 -1.14 -0.04; Ir(s) -1.34 1.59 0.14; Ir(s) 1.49 -1.15 0.02; Ir(s) 1.45 1.58 0.07; Ir(s) -1.29 -3.80 0.08; Ir(s) 1.49 -3.85 -0.01; Ir(s) -1.36 -6.60 0.10; Ir(s) 1.48 -6.58 0.11"}}, "notes": ["Whatever has over nine atoms other than H is in a wider cell than the rest. Each energy is taken against its own cell's clean slab."], "run_times": ["a search for a fragment's poses with the learned potential PET-MAD (144 atoms): 3,826 s on 16 vCPUs (AMD EPYC).", "a search for a step's saddles with the learned potential PET-MAD (145 atoms): 5,036 s on 16 vCPUs (Intel Xeon).", "rev-vdW-DF2 search for a saddle and its ends in our DFT code, with the learned potential PET-MAD choosing the steps (145 atoms): 1,399 s on 16 vCPUs (AMD EPYC).", "rev-vdW-DF2 relaxation of a slab in our DFT code (125 atoms): 186 s on 16 vCPUs (Intel Xeon).", "a run of our DFT code that needed more memory, 2 runs (125 to 145 atoms): 308 to 450 s each on 16 vCPUs (AMD EPYC, Intel Xeon).", "rev-vdW-DF2 single point on a slab in our DFT code, with a search for lower electronic states, 2 runs (125 to 145 atoms): 863 to 989 s each on 32 vCPUs (Intel Xeon).", "r²SCAN+rVV10 single point on a slab in our DFT code, with a search for lower electronic states, 2 runs (125 to 145 atoms): 405 to 671 s each on 16 vCPUs (AMD EPYC).", "optB88-vdW single point on a slab in our DFT code, with a search for lower electronic states, 2 runs (125 to 145 atoms): 155 to 450 s each on 16 vCPUs (AMD EPYC, Intel Xeon).", "RPBE single point on a slab in our DFT code, with a search for lower electronic states, 2 runs (125 to 145 atoms): 187 to 231 s each on 16 vCPUs (AMD EPYC, Intel Xeon).", "rev-vdW-DF2 single point on a slab in our DFT code, with a search for lower electronic states (125 atoms): 291 s on 16 vCPUs (Intel Xeon).", "searches for saddles and their ends with a learned potential, and not DFT (145 atoms): 25 s on one shared H100.", "rev-vdW-DF2 force constants of an adsorbate by finite differences in our DFT code, 4 runs (145 atoms): 1,869 to 3,950 s each on 16 vCPUs (AMD EPYC, Intel Xeon)."]}